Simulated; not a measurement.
{"formula": "Sr2AgN", "space_group": "R-3m", "property": "relaxed structure and formation energy", "method": {"name": "r²SCAN+rVV10", "program": "dft"}, "notes": ["A learned potential took the relaxation's first steps, and DFT finished it. No distortion of lower symmetry was looked for, except any that an order of spins or orbitals brings, so the crystal may be unstable against one.", "The hull is built from a list of measured and predicted phases of these elements, in the same method. Most of those were relaxed by a learned potential and then loosely by DFT, which in a few left the potential's cell as it was.", "In our tests the cohesive energies of 22 transition metals missed by 0.4 eV per atom on average, and a compound carries its elements' errors in proportion.", "The formation energy is relative to fcc Sr (ferromagnetic in r²SCAN+rVV10, unlike the real metal; the moments lower that metal by about 8 meV per Sr atom), fcc Ag and N₂ molecules."], "caution": "Some of these results are doubtful; see the notes after them.", "values": {"formation_energy_eV_per_atom": -0.501, "energy_above_hull_meV_per_atom": 64, "cohesive_energy_eV_per_atom": 3.46, "band_gap_eV": 0.26, "gap_is_direct": false, "least_direct_gap_eV": 0.83, "density_g_per_cm3": 5.04, "volume_Å3_per_atom": 24.49, "magnetic_order": "none", "dimensions_of_bonding": 3, "is_polar": false, "nearest_neighbours_Å": {"Sr–N": 2.6, "Sr–Ag": 3.33}, "neighbours": {"Sr": "3 N at 2.60 Å and 3 Ag at 3.33 Å", "Ag": "6 Sr at 3.33 Å", "N": "6 Sr at 2.60 Å [NSr₆ octahedron, angles 85 to 95°]"}, "shortest_distances_of_other_pairs_Å": {"Sr–Sr": 3.5, "Ag–Ag": 3.84}, "lowest_mixture_of_other_formulas": [{"formula": "Sr2N", "space_group": "R-3m", "share_of_atoms": 0.516, "formation_energy_eV_per_atom": -0.724, "structure_is_from": "the Materials Project"}, {"formula": "Sr6Ag16N", "space_group": "Im-3m", "share_of_atoms": 0.359, "formation_energy_eV_per_atom": -0.277, "structure_is_by_analogy": true}, {"formula": "SrN", "space_group": "C2/m", "share_of_atoms": 0.125, "formation_energy_eV_per_atom": -0.737, "structure_is_from": "the Materials Project"}], "energy_above_that_mixture_meV_per_atom": 64}, "structure": {"cell": {"a": 3.841, "c": 23.003}, "sites": [["Sr", "6c", 0, 0, 0.2256], ["Ag", "3a", 0, 0, 0], ["N", "3b", 0, 0, 0.5]], "relaxed_in": "r²SCAN+rVV10", "before_relaxation": {"source": "a calculated one from the Alexandria database", "space_group": "R-3m", "cell": {"a": 3.89, "c": 23.522}, "sites": [["Sr", "6c", 0, 0, 0.2248], ["Ag", "3a", 0, 0, 0], ["N", "3b", 0, 0, 0.5]]}}, "notes_on_the_results": {"notes": ["With a gap as narrow as this crystal's, r²SCAN+rVV10 can put the wrong valley lowest, as it does in Ge.", "Through its 3 N, Sr shares edges with 3 Sr, and corners with 9 Sr (Sr–N–Sr 95 to 180°). That count leaves out Ag.", "Another structure of this formula, one built by analogy in space group Cmcm, lies 50 meV per atom below the crystal. That structure has a formation energy of −0.551 eV per atom and 23.7 Å³ per atom, and is listed with 8 atoms in its primitive cell. On its own mesh of k-points, that structure's gap is zero in r²SCAN+rVV10.", "No moments survive from a start with parallel spins.", "The band gap is indirect, from a point near k = (0.29, 0.36, 1) to the zone-boundary point k = (0, 0, 1.5). The least direct gap lies at the zone-boundary point k = (0.5, 0, 0.5). Here k is in the reciprocal axes of the conventional cell.", "In r²SCAN+rVV10, a gap as narrow as this crystal's is often half the real one, or less."], "on_the_method": {"known_error": "On compounds with a large volume per atom in our tests, it missed measured formation enthalpies by 0.06 eV per atom and volumes by 1.7% on average. Its competing phases and elements may have used any of our builds. Put on one zero, their energies agreed within 0.13 meV per atom in nine of ten, but about one magnetic run in fifty ended in another state."}}, "run_times": {"relaxation_and_ground_state": ["The learned potential PET-MAD, first guess at the structure, which DFT may not use (4 atoms): 15 s on 4 vCPUs (AMD EPYC).", "r²SCAN+rVV10 single point, 4 runs (4 atoms): from 5 s (196 k-points, light settings) to 10 s (196 k-points, spin-polarised, light settings) on 4 vCPUs (Intel Xeon), summing to 32 s.", "r²SCAN+rVV10 relaxation (4 atoms, 242 k-points, 5 steps): 13 s on 4 vCPUs (Intel Xeon).", "r²SCAN+rVV10 single point with band energies, 5 runs (4 atoms, 256 k-points): from 7 s (bands at 15 k-points) to 12 s (bands at 49 k-points) on 4 vCPUs (Intel Xeon), summing to 46 s.", "Together these used 7.1 vCPU-minutes."]}}